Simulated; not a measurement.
{"formula": "YMg", "space_group": "Pm-3m", "property": "the elastic constants, and the bulk, shear and Young's moduli", "method": {"name": "small strains, starting from the crystal as relaxed in BLYP", "program": "our DFT code", "run_in": "BLYP", "as_run": ["Our DFT code strained the relaxed crystal, in BLYP."], "in_general": "The cell is strained slightly along each independent direction, its atoms are relaxed, and the elastic constants are read from the stresses, in the ground state's own method and magnetic order. The moduli are Hill's means for a dense polycrystal at 0 K. They say how a perfect crystal gives at first, and nothing of when it yields or breaks. Our DFT code, VASP or ABINIT gives the forces and stresses, and our own scripts fit the constants to them. Outside our DFT code they also relax the atoms, and they correct VASP's stress for its cutoff."}, "notes": ["Our DFT code strained the relaxed crystal, in BLYP."], "caution": "Some of these results are doubtful; see the notes after them.", "structure": {"cell": {"a": 3.828}, "sites": [["Y", "1a", 0, 0, 0], ["Mg", "1b", 0.5, 0.5, 0.5]], "relaxed_in": "BLYP", "starting_structure": "a measured one from the Crystallography Open Database"}, "values": {"bulk_modulus_in_GPa": 38, "shear_modulus_in_GPa": 18, "Young's_modulus_in_GPa": 46}, "notes_on_the_results": {"notes": ["Elastic constants in GPa (atoms relaxed under strains of about 2%): C₁₁ = 47.2, C₁₂ = 33.8, C₄₄ = 33.1.", "A polycrystal, by Hill's mean: bulk modulus 38.3 GPa, shear modulus 17.7 GPa, Young's modulus 46.1 GPa, Poisson's ratio 0.30. The crystal is so anisotropic that the mean is only a rough guide, since Reuss's and Voigt's bounds put the shear modulus between 12.9 and 22.6 GPa."]}, "run_times": {"this_calculation": ["Our DFT code, BLYP relaxation in a fixed cell for the elastic constants, 2 runs (2 atoms, 21×21×21 k-mesh, 1 step): 3 to 6 s each on 16 vCPUs."]}}